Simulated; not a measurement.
{"formula": "YbPdAs", "space_group": "P-62m", "property": "magnetic ground state among collinear orders", "method": {"name": "r²SCAN", "program": "dft", "known_error": "On compounds of Ce, Yb and the actinides in our tests, it told rightly whether a magnet has a net moment or is an antiferromagnet in 29 of 41, and gave moments to 30 of 43 that have no magnetic order."}, "notes": ["The moments are spins alone, and a site's is that within a sphere whose radius is about 0.4 of its atom's shortest bond.", "The values with spin–orbit coupling rest on a further run, with no atom moved and the spins started along c. All the others leave it out.", "r²SCAN binds trivalent Yb too weakly, by about 0.6 eV for each Yb atom beyond its usual error, and divalent YbCl₂ by 0.4, in our tests against measurement. It also puts Yb's filled 4f levels too high, which narrows the gap of a compound of divalent Yb or closes it."], "caution": "Some of these results are doubtful; see the notes after them.", "structure": {"cell": {"a": 6.983, "c": 4.053}, "sites": [["Yb", "3f", 0.413, 0, 0], ["Pd", "3g", 0.7515, 0, 0.5], ["As", "1a", 0, 0, 0], ["As", "2d", "1/3", "2/3", 0.5]], "relaxed_in": "r²SCAN", "starting_structure": "a calculated one from the Materials Project"}, "values": {"magnetic_order": "ferromagnetic", "kind_of_order_is_decided_in_this_method": false, "net_moment_μB_per_formula_unit": 0.4, "magnetisation_T": 0.082, "site_moments_μB": {"Yb": 0.36}, "spin_polarisation_at_fermi_level_percent": -76, "with_spin_orbit": {"sizes_of_spin_moments_μB": {"Yb": 0.23}, "net_spin_moment_μB_per_formula_unit": 0.27}, "without_it_on_the_same_k_points": {"sizes_of_spin_moments_μB": {"Yb": 0.32}, "net_spin_moment_μB_per_formula_unit": 0.37}, "list_of_orders": [{"order": "spins opposed in 2/3 of the Yb–Yb pairs at 3.65 Å, all at 4.05 Å and 2/3 at 5.00 Å", "energy_meV_per_magnetic_atom": -4.5}, {"order": "spins opposed in 2/3 of the Yb–Yb pairs at 3.65 Å, all at 4.05 Å and none at 5.00 Å", "energy_meV_per_magnetic_atom": -3.0}, {"order": "parallel spins", "energy_meV_per_magnetic_atom": 0}, {"order": "spins opposed in 1/3 of the Yb–Yb pairs at 3.65 Å, none at 4.05 Å and 1/3 at 5.00 Å", "energy_meV_per_magnetic_atom": 1.3}]}, "ground_state": {"method": "r²SCAN", "program": "dft", "energy_above_hull_meV_per_atom": 0}, "notes_on_the_results": {"notes": ["By their coarse meshes of k-points, the list's energies can be several meV off.", "The polarisation is averaged over about 0.1 eV, and is negative since it favours the minority spin.", "The magnetic order is undecided, since the lowest states are too close to rank with confidence. One of them has opposed spins and no net moment, and the values are for another. DFT often gives a metal weak moments that the real one lacks, so this one's may not be real.", "This is the lowest state found from seven collinear starts. The list's distances and energies, per Yb, are from rougher runs with fewer k-points, on the structure relaxed from parallel spins. With the full k-points, and relaxed only where that promised a gain, the best other state lies 2.1 meV per Yb higher. The list leaves out further states, from +3.6 up.", "Spin–orbit coupling takes the ground state's density of states at the Fermi level from 1.82 to 2.30 per eV per atom. So large a change may come from a sharp peak, and is then unreliable."]}}